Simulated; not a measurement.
{"material": "amorphous Zr₅₈Mo₃₄Ni₈", "family": "amorphous metals", "design": {"base": "Zr", "second": "Ni", "second_percent": 8, "third": "Mo", "third_percent": 34, "fourth": null, "fourth_percent": 0}, "nominal_atomic_percent": {"Mo": 34.0, "Ni": 8.0, "Zr": 58.0}, "method": "One cell of this glass, which learned potentials quenched from the melt and DFT then relaxed. One cell's values scatter about the glass's. So fast a quench leaves more disorder than a real glass has, and the composition may really crystallise or unmix. VASP then calculated the cells in r²SCAN at one k-point, without spin. A cell counts as relaxed if no force is over 0.15 eV/Å. For the moduli, our DFT code relaxed the atoms of this cell further, to a tolerance of 0.01 eV/Å, in r²SCAN at one k-point, at VASP's volume and with spin treated as in VASP. No atom moved by more than 0.04 Å. Our DFT code then relaxed the atoms again under each of six strains, at ±1%. A cell gives no moduli if an atom then moves by over 0.15 Å. One k-point is coarse for a metal, so a finer mesh could move the moduli either way. The moduli are Voigt's averages, an upper bound. Neighbours are counted within the mean of their solid-angle shells, and their means are over the atoms. The mean bond length averages each kind of bond's median. The formation energy is from the elements' crystals and molecules, whose runs had their own cutoff and k-meshes, with no correction.", "check_against_measurements": {"summary": "Against measurements on amorphous metals, this method's mean error, and its root-mean-square error in a change, were: density 3% high and 9% (31 cases); Young's modulus 9% low and 17% (58 cases, and 2 with no value). Over amorphous materials of all sorts, they were 1% high and 2% for 50 bond lengths, and 1% high and 13% for 53 coordination numbers. No formation energy or thermal conductivity was compared. Magnetisations were compared almost only for alloys rich in Fe, Co and Ni. The spins start parallel, so a dilute alloy can keep a moment here and really be no ferromagnet, as Co₄₅Y₅₅ did, with 0.12 T. Moduli for which DFT relaxed the atoms under strain, as here, weren't compared with measurements. In those that were, a learned potential proposed how the atoms shift, which relaxes them less fully, and so gives stiffer values. So this record's method is probably further below measured moduli, on average, than that comparison shows.", "properties": {"density": {"bar": "missed, with an error in a change of 9%, against a bar of 5.5% and 80% for predicting no change", "least_change_taken_as_resolved": "10%"}, "Young's modulus": {"bar": "unchecked", "least_change_taken_as_resolved": "22%"}}}, "atoms_in_the_cell": {"Mo": 34, "Ni": 8, "Zr": 58}, "density_g_per_cm3": 7.636, "youngs_modulus_gpa": 72.838, "mean_coordination": 12.66, "mean_bond_length_angstrom": 3.061, "formation_energy_ev_per_atom": 0.084, "bulk_modulus_gpa": 123.267, "shear_modulus_gpa": 25.985, "failures": [], "structure_from_the_learned_potential": {"cubic_cell_side_angstrom": 12.541, "positions_angstrom": {"Mo": [[3.089, 4.747, 2.225], [9.335, 8.316, 11.405], [11.817, 9.005, 0.649], [0.301, 1.372, 1.783], [11.522, 4.56, 12.458], [5.575, 4.086, 8.286], [9.006, 3.632, 5.418], [1.764, 5.245, 6.768], [0.738, 9.828, 5.439], [5.563, 11.525, 9.294], [3.676, 2.869, 6.928], [10.191, 11.131, 8.641], [7.389, 4.902, 3.868], [5.75, 5.921, 2.273], [2.692, 4.287, 8.873], [8.457, 2.43, 2.973], [5.322, 9.325, 7.577], [8.434, 0.696, 4.853], [6.103, 9.261, 2.308], [8.314, 7.1, 2.659], [6.311, 12.33, 4.106], [6.895, 4.136, 10.67], [3.606, 7.344, 3.049], [2.302, 0.339, 6.27], [8.108, 12.524, 9.74], [7.519, 8.38, 6.898], [9.17, 11.681, 11.666], [5.121, 4.388, 0.251], [11.081, 9.93, 10.794], [10.106, 6.777, 0.796], [0.497, 3.796, 1.814], [4.081, 9.813, 1.084], [8.828, 2.493, 10.559], [10.07, 9.383, 6.736]], "Ni": [[11.769, 10.563, 2.811], [6.88, 5.443, 6.374], [12.307, 1.318, 5.978], [10.351, 0.027, 2.784], [10.875, 3.226, 9.226], [2.193, 6.904, 11.003], [5.928, 10.042, 5.316], [12.502, 9.309, 8.632]], "Zr": [[2.084, 4.639, 11.957], [9.54, 5.329, 10.758], [1.947, 11.751, 1.21], [2.822, 10.408, 7.842], [7.13, 6.743, 9.164], [11.457, 4.338, 6.315], [3.019, 2.182, 1.161], [3.903, 7.207, 0.501], [8.115, 4.38, 0.873], [0.809, 2.064, 11.459], [6.597, 1.752, 8.643], [10.232, 2.143, 0.66], [9.139, 9.559, 1.31], [3.799, 1.344, 4.162], [4.631, 8.981, 10.264], [3.107, 0.801, 8.795], [11.555, 11.85, 0.509], [3.75, 10.596, 4.134], [6.62, 10.583, 12.101], [8.269, 9.761, 4.259], [12.334, 7.512, 6.596], [12.506, 5.131, 9.236], [4.96, 12.294, 1.678], [5.783, 2.803, 2.463], [11.085, 8.199, 3.54], [4.569, 5.83, 10.461], [7.818, 11.436, 6.887], [11.01, 0.763, 10.177], [0.644, 6.61, 1.363], [0.701, 2.424, 8.042], [0.882, 11.536, 10.32], [7.018, 7.213, 12.403], [8.038, 12.32, 1.914], [8.648, 4.347, 8.017], [4.982, 12.375, 6.579], [6.806, 1.442, 12.099], [9.886, 1.466, 7.249], [0.911, 12.231, 4.06], [3.809, 11.97, 11.382], [12.128, 7.2, 11.121], [6.478, 2.694, 5.661], [1.791, 9.257, 11.936], [7.881, 9.664, 9.401], [6.076, 7.471, 4.675], [4.256, 2.714, 10.777], [1.491, 3.012, 4.693], [11.067, 2.113, 3.957], [2.952, 7.973, 5.605], [2.04, 7.607, 8.685], [4.635, 6.412, 7.435], [0.997, 5.97, 4.216], [4.2, 4.81, 4.801], [1.459, 9.099, 2.77], [0.031, 11.686, 7.446], [10.665, 11.454, 5.129], [9.207, 6.645, 5.554], [10.516, 5.001, 2.967], [10.17, 7.617, 8.703]]}}, "structure_relaxed_by_dft": {"cubic_cell_side_angstrom": 12.519, "positions_angstrom": {"Mo": [[3.114, 4.781, 2.233], [9.309, 8.312, 11.328], [11.83, 9.035, 0.632], [0.276, 1.374, 1.697], [11.449, 4.557, 12.412], [5.555, 4.043, 8.288], [8.978, 3.625, 5.363], [1.715, 5.214, 6.787], [0.727, 9.832, 5.528], [5.499, 11.501, 9.182], [3.61, 2.921, 6.901], [10.082, 11.16, 8.616], [7.374, 4.909, 3.849], [5.732, 5.96, 2.295], [2.662, 4.315, 8.922], [8.482, 2.487, 2.952], [5.264, 9.294, 7.487], [8.452, 0.679, 4.771], [6.23, 9.302, 2.346], [8.303, 7.1, 2.647], [6.293, 12.344, 4.072], [6.906, 4.099, 10.667], [3.569, 7.413, 2.957], [2.251, 0.264, 6.257], [8.173, 0.043, 9.712], [7.529, 8.428, 6.865], [9.144, 11.642, 11.661], [5.134, 4.374, 0.288], [11.074, 9.938, 10.716], [10.104, 6.745, 0.773], [0.463, 3.783, 1.778], [4.14, 9.745, 1.139], [8.857, 2.531, 10.554], [10.056, 9.332, 6.669]], "Ni": [[11.676, 10.508, 2.848], [6.868, 5.417, 6.33], [12.239, 1.272, 6.019], [10.311, 12.497, 2.79], [10.808, 3.222, 9.157], [2.166, 6.83, 10.934], [5.995, 10.064, 5.256], [12.434, 9.223, 8.575]], "Zr": [[2.039, 4.608, 11.97], [9.495, 5.357, 10.735], [1.968, 11.683, 1.242], [2.814, 10.425, 7.827], [7.08, 6.799, 9.167], [11.417, 4.311, 6.277], [3.014, 2.165, 1.198], [3.932, 7.115, 0.401], [8.134, 4.347, 0.863], [0.901, 1.997, 11.417], [6.549, 1.711, 8.682], [10.186, 2.096, 0.636], [9.191, 9.548, 1.283], [3.82, 1.445, 4.211], [4.614, 8.902, 10.217], [3.078, 0.837, 8.78], [11.569, 11.825, 0.507], [3.75, 10.574, 4.183], [6.598, 10.522, 12.091], [8.351, 9.793, 4.217], [12.302, 7.466, 6.61], [12.386, 5.101, 9.21], [4.928, 12.27, 1.677], [5.76, 2.792, 2.503], [11.053, 8.122, 3.558], [4.567, 5.731, 10.4], [7.835, 11.464, 6.835], [11.085, 0.804, 10.198], [0.665, 6.64, 1.334], [0.71, 2.457, 8.056], [0.971, 11.466, 10.378], [7.041, 7.14, 12.394], [8.001, 12.278, 1.846], [8.629, 4.399, 7.985], [4.976, 12.368, 6.553], [6.75, 1.424, 12.105], [9.844, 1.49, 7.27], [0.931, 12.212, 4.022], [3.829, 11.959, 11.349], [12.116, 7.246, 10.994], [6.51, 2.673, 5.706], [1.876, 9.159, 12.039], [7.779, 9.693, 9.359], [6.013, 7.498, 4.687], [4.196, 2.66, 10.794], [1.474, 2.981, 4.744], [11.092, 2.075, 3.927], [2.916, 7.934, 5.577], [2.063, 7.6, 8.649], [4.627, 6.37, 7.417], [0.989, 5.928, 4.178], [4.205, 4.809, 4.779], [1.396, 9.082, 2.895], [0.02, 11.705, 7.585], [10.708, 11.489, 5.205], [9.185, 6.634, 5.544], [10.497, 4.994, 2.975], [10.071, 7.61, 8.685]]}}, "run_times": ["tight r²SCAN relaxation in our DFT code, 6 runs (100 atoms): 53 to 276 s each on 16 vCPUs (AMD EPYC, Intel Xeon).", "r²SCAN relaxations in our DFT code at a strain of each sign, 22 runs (100 atoms): 74 to 445 s each on 16 vCPUs (AMD EPYC, Intel Xeon)."]}